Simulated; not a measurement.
{"material": "amorphous Sn₅₂In₃₈Zn₁₀ oxide", "nominal_atomic_percent": {"In": 14.02, "O": 63.1, "Sn": 19.19, "Zn": 3.69}, "how_its_cells_were_made": "The learned potential PET-MAD-S 1.6 cooled 6 melts of about 99 atoms (starting temperature 3400 to 3900 K) at 75 to 260 K/ps, with its pressure corrected to DFT's, to 45% of their starting temperature, and then to 300 K in a few ps. VASP, in r²SCAN+rVV10 without spin, then relaxed each glass's atoms and volume at 0 K. Springs kept the hot anions from pairing. So fast a quench leaves more disorder than a real glass has, and the composition may really crystallise or unmix.", "cell": "Number 6 of 6. One cell's values scatter about the glass's.", "atoms_in_the_cell": {"In": 14, "O": 63, "Sn": 19, "Zn": 4}, "structure": {"method": "A learned potential's quench, last relaxed in r²SCAN+rVV10 by our DFT code.", "cubic_cell_side_angstrom": 10.824, "positions_angstrom": {"In": [[3.4, 6.58, 3.94], [5.12, 0.45, 1.02], [1.13, 6.71, 7.17], [8.24, 7.46, 0.31], [4.02, 5.68, 9.21], [7.91, 5.2, 3.56], [9.74, 8.22, 2.89], [8.95, 10.68, 5.25], [1.14, 4.06, 8.95], [0.37, 3.2, 5.84], [4.49, 7.82, 0.72], [0.97, 1.02, 0.33], [8.52, 6.62, 6.31], [5.94, 10.37, 5.97]], "O": [[1.61, 7.12, 5.13], [6.84, 6.43, 5.02], [3.08, 0.26, 1.06], [5.24, 6.53, 2.41], [1.31, 2.29, 7.69], [4.73, 9.54, 9.88], [7.35, 1.13, 5.59], [4.04, 1.76, 6.93], [7.11, 0.3, 0.02], [1.63, 1.79, 4.72], [0.4, 6.9, 2.1], [3.42, 3.91, 8.2], [4.22, 2.62, 2.06], [10.59, 10.79, 9.57], [5.5, 4.51, 10.4], [6.36, 4.04, 2.67], [6.64, 1.19, 2.41], [8.04, 2.95, 9.78], [9.51, 6.6, 4.43], [5.63, 5.35, 7.73], [3.08, 4.91, 2.71], [0.5, 10.21, 1.67], [2.31, 10.14, 3.92], [1.85, 6.06, 9.12], [0.83, 4.14, 4.03], [2.45, 8.42, 10.72], [8.57, 9.41, 1.66], [9.74, 1.88, 6.67], [4.05, 7.48, 8.03], [9.68, 1.87, 0.72], [8.29, 5.47, 10.36], [7.29, 9.36, 4.62], [1.02, 2.15, 2.19], [2.32, 0.18, 8.99], [8.27, 4.73, 7.36], [9.41, 1.06, 3.4], [0.22, 4.72, 10.71], [9.23, 4.35, 2.18], [6.25, 3.53, 5.32], [9.93, 7.26, 7.57], [10.41, 9.52, 4.34], [3.94, 5.58, 5.78], [8.28, 8.85, 9.58], [6.47, 2.83, 7.83], [4.76, 8.07, 4.77], [7.86, 7.09, 2.38], [4.82, 0.61, 4.47], [6.77, 8.02, 7.21], [9.03, 3.73, 4.8], [4.01, 9.91, 6.78], [2.02, 2.61, 10.25], [3.88, 3.11, 4.64], [1.29, 8.6, 8.08], [0.5, 4.78, 7.1], [6.19, 7.33, 10.3], [5.43, 9.28, 1.94], [6.64, 10.67, 8.02], [10.38, 7.67, 10.48], [4.91, 1.63, 9.97], [3.41, 5.9, 0.37], [2.95, 7.78, 2.34], [9.65, 10.06, 7.2], [1.39, 10.59, 6.34]], "Sn": [[3.07, 0.52, 5.51], [4.58, 3.73, 6.47], [5.28, 6.96, 6.4], [2.43, 3.09, 3.21], [8.42, 0.55, 1.63], [6.31, 8.09, 3.37], [9.3, 3.86, 0.31], [7.05, 4.61, 9.01], [10.14, 8.84, 8.83], [0.25, 0.6, 7.73], [5.61, 2.38, 3.69], [6.75, 1.41, 9.24], [3.11, 9.22, 8.66], [7.96, 2.94, 6.3], [6.41, 8.89, 9.0], [3.28, 1.91, 8.83], [1.25, 6.7, 0.22], [4.78, 4.67, 1.52], [2.32, 9.54, 1.97]], "Zn": [[0.54, 0.46, 3.44], [0.42, 5.96, 3.84], [1.23, 9.01, 5.22], [10.11, 2.93, 3.13]]}}, "density": {"method": "The volume that VASP's r²SCAN+rVV10 gave after the learned potential's quench.", "known_error": "It was 4% from the measured density (root mean square) in 45 oxide glasses and dense films.", "g_per_cm3": 6.72}, "thermal_conductivity": {"method": "Calculated by the harmonic theory of Allen and Feldman, in r²SCAN+rVV10 without spin, by our plane-wave PAW DFT code. That relaxed the cell's atoms again at its volume, to 0.003 eV/Å, and found its force constants by perturbation theory, at 500 eV and Γ. They were interpolated to 4×4×4 wavevectors, with the long-ranged forces of the Born charges. A mode's diffusivity sums its couplings to the others by the heat flux, and we gave that sum's delta function a Gaussian's standard deviation of 1 meV, which is four spacings of the lower half of the modes. The modes have Bose–Einstein statistics, and the structure is frozen at every temperature. Anharmonicity, the long free paths of sound waves, any electrons' heat and a film's interfaces are left out.", "known_error": "It usually reads low, and it failed its check on films. For about 55 bulk oxide glasses at room temperature, it gave a median 0.8 of the measured value, and 0.65 to 1.1 for eight in ten. About a quarter of those were measured as diffusivities, which we multiplied by our own heat capacities. For 19 oxide and nitride films the median was 0.8 too, but that range was 0.5 to 1.6, and it predicted the changes between one laboratory's films no better than assuming none. In–Zn and In–Ga–Zn oxides read 0.45 to 0.75, and no oxide of Hf or Zr could be checked. Other temperatures are nearly unchecked, and the cold values can be much lower still, as Si₃N₄'s was at 100 K.", "at_300_k_w_per_m_k": 0.846, "along_x_y_and_z_at_300_k_w_per_m_k": [0.81, 0.864, 0.863], "by_temperature_w_per_m_k": {"100 K": 0.462, "150 K": 0.615, "200 K": 0.721, "250 K": 0.795, "300 K": 0.846, "400 K": 0.908, "500 K": 0.941, "600 K": 0.961}}, "dielectric_response": {"method": "Perturbation theory in r²SCAN+rVV10 by our DFT code, on a shifted 2×2×2 mesh, with the ions' part from the harmonic modes at Γ. One soft mode can dominate that part in a cell.", "known_error": "These weren't themselves checked against measurements. In 356 oxide cells both constants were a median 2% above those of a method in VASP, whose static constant erred by about 25% against measured oxides. That one was 1.6 to 1.8 times too high for five of nine films with much La or Zr, and only 0.4 to 0.6 of the four highest measured constants, those of Nb₂O₅, SrTa₂O₆, LaLuO₃ and a bismuth borate.", "electronic_dielectric_constant": 4.46, "static_dielectric_constant": 18.0, "mean_born_charges_e": {"In": 3.37, "O": -2.12, "Sn": 4.08, "Zn": 2.18}}, "notes_on_the_results": {"remarks": ["2 of the 6 melts showed Bragg peaks at first, and ended amorphous only when cooled again, faster."]}, "run_times": ["r²SCAN+rVV10 relaxation, perturbation theory with a field and Allen–Feldman sums in our DFT code (100 atoms): 713 s on 16 vCPUs (AMD EPYC)."]}